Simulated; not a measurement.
{"formula": "ZnScInF6", "space_group": "P312", "property": "phonon spectrum", "method": {"name": "harmonic phonons by finite displacements in r²SCAN", "program": "The DFT code for the forces and phonopy 4.13 for the dynamical matrices, with our own scripts for the force constants, their interpolation and the sums", "known_error": "In our tests of r²SCAN on insulators without moments, the highest optical frequency at Γ, without any longitudinal shift, was typically 1.3% from the measured one (91 crystals) and the entropy at 298 K 1.2% (62), with nine in ten within about 6 and 4%, but one soft polar mode was 30% too low. Those tests had phonopy's usual interpolation, and not this one, which hasn't been tested against measurement. It's least sure for the softest sound waves, which it can make too stiff or too soft, and so for the displacements, above all in layers, chains or molecules."}, "notes": ["The force constants are from frozen waves at 4 distinct wavevectors, on a superlattice that is at least 10 Å across.", "The LO–TO splitting is from Born charges and ε∞ found by perturbation theory with r²SCAN.", "The optical frequencies at Γ are without the shift of the longitudinal modes.", "The sums over the modes are given whether or not the crystal survives to each temperature, and leave out anharmonicity and thermal expansion.", "An instability between the calculated wavevectors could be missed, as could a weak one to a uniform strain.", "The Debye temperature is that of a Debye spectrum with the same mean frequency, and can lie far from the usual one, which rests on the sound waves.", "The remaining notes are on the crystal's structure and ground state.", "The gap of a halide in r²SCAN is typically 25 to 35% too narrow, by our tests."], "structure": {"cell": {"a": 5.464, "c": 5.86}, "sites": [["Zn", "1a", 0, 0, 0], ["Sc", "1c", "1/3", "2/3", 0], ["In", "1f", "2/3", "1/3", 0.5], ["F", "6l", 0.0497, 0.3352, 0.811]], "relaxed_in": "r²SCAN", "starting_structure": "a calculated one from the Alexandria database"}, "values": {"has_imaginary_modes": false, "highest_frequency_cm-1": 536, "optical_frequencies_at_gamma_cm-1": [50, 50, 55, 101, 101, 112, 121, 151, 176, 176, 220, 220, 247, 247, 317, 338, 338, 352, 352, 408, 441, 455, 455, 485], "highest_longitudinal_frequency_at_gamma_cm-1": 536, "frequencies_at_zone_boundary_cm-1": {"L": [27, 37, 43, 46, 66, 70, 105, 116, 123, 140, 154, 154, 166, 204, 239, 255, 273, 304, 342, 351, 363, 390, 396, 430, 468, 482, 502], "M": [27, 35, 44, 50, 72, 75, 98, 111, 132, 148, 154, 161, 167, 208, 233, 264, 264, 297, 339, 366, 368, 373, 405, 423, 455, 485, 532], "A": [37, 37, 41, 41, 60, 91, 96, 96, 117, 135, 148, 179, 179, 232, 232, 246, 246, 338, 338, 338, 358, 358, 407, 447, 447, 483, 536]}, "dispersion_cm-1": {"(ζ, 0, 0)": {"ζ = 0": [0, 0, 0, 50, 55, 72, 101, 101, 112, 121, 151, 176, 184, 220, 235, 247, 248, 317, 338, 351, 352, 389, 408, 441, 455, 485, 536], "ζ = 1/4*": [16, 32, 49, 55, 59, 88, 92, 102, 106, 133, 143, 179, 193, 215, 221, 256, 257, 308, 339, 355, 363, 382, 406, 433, 456, 485, 533], "ζ = 1/2": [27, 35, 44, 50, 72, 75, 98, 111, 132, 148, 154, 161, 167, 208, 233, 264, 264, 297, 339, 366, 368, 373, 405, 423, 455, 485, 532]}, "(ζ, ζ, 0)": {"ζ = 0": [0, 0, 0, 50, 55, 72, 101, 101, 112, 121, 151, 176, 184, 220, 235, 247, 248, 317, 338, 351, 352, 389, 408, 441, 455, 485, 536], "ζ = 1/3*": [40, 42, 44, 58, 70, 87, 90, 121, 122, 132, 135, 188, 189, 205, 211, 262, 276, 296, 333, 366, 366, 377, 397, 418, 485, 492, 507], "ζ = 1/2": [27, 35, 44, 50, 72, 75, 98, 111, 132, 148, 154, 161, 167, 208, 233, 264, 264, 297, 339, 366, 368, 373, 405, 423, 455, 485, 532]}, "(0, 0, ζ)": {"ζ = 0": [0, 0, 0, 50, 50, 97, 101, 101, 112, 137, 151, 176, 176, 220, 220, 247, 247, 337, 338, 338, 352, 352, 408, 455, 455, 485, 536], "ζ = 1/4*": [21, 22, 39, 48, 48, 96, 99, 99, 115, 134, 151, 177, 178, 224, 227, 245, 248, 336, 337, 341, 353, 356, 407, 451, 452, 484, 536], "ζ = 1/2": [37, 37, 41, 41, 60, 91, 96, 96, 117, 135, 148, 179, 179, 232, 232, 246, 246, 338, 338, 338, 358, 358, 407, 447, 447, 483, 536]}}, "density_of_states": {"bin_width_cm-1": 40, "percent_of_modes": [6, 14, 12, 9, 7, 7, 7, 3, 8, 9, 4, 5, 6, 1]}, "mean_frequency_cm-1": 232, "mean_frequency_by_element_cm-1": {"Zn": 180, "Sc": 300, "In": 49, "F": 260}, "debye_temperature_of_the_mean_frequency_K": 445, "widest_gap_cm-1": 11, "branch_groups": [{"branches": 17, "range_cm-1": [0, 283], "kinetic_energy_percent": {"F": 59, "In": 18, "Zn": 14}}, {"branches": 6, "range_cm-1": [294, 408], "kinetic_energy_percent": {"F": 88}}, {"branches": 4, "range_cm-1": [418, 536], "kinetic_energy_percent": {"F": 65, "Sc": 33}}], "zero_point_energy_meV_per_atom": 43.2, "vibrational_free_energy_meV_per_atom": {"50 K": 42, "100 K": 38, "200 K": 20, "298 K": -8, "600 K": -133, "1000 K": -356}, "vibrational_entropy_J_per_K_mol_atoms": {"50 K": 5.1, "100 K": 11.7, "200 K": 22.8, "298 K": 31.0, "600 K": 47.2, "1000 K": 59.6}, "isochoric_heat_capacity_J_per_K_mol_atoms": {"50 K": 7.0, "100 K": 12.6, "200 K": 19.1, "298 K": 21.8, "600 K": 24.1, "1000 K": 24.6}, "isochoric_specific_heat_at_298_K_J_per_g_K": 0.579, "mean_on_site_force_constant_N_per_m": {"Zn": 173, "Sc": 315, "In": 23, "F": 97}, "rms_displacement_along_one_axis_at_298_K_Å": {"Zn": 0.139, "Sc": 0.132, "In": 0.196, "F": 0.17}, "rms_displacement_along_one_axis_at_0_K_Å": {"Zn": 0.05, "Sc": 0.05, "In": 0.059, "F": 0.074}, "rms_displacement_by_axis_at_298_K_Å": {"Zn": {"c": 0.172, "perpendicular to c": 0.119}, "Sc": {"c": 0.159, "perpendicular to c": 0.116}, "In": {"c": 0.196, "perpendicular to c": 0.197}, "F": {"c": 0.186, "perpendicular to c": 0.162}}}, "ground_state": {"method": "r²SCAN", "program": "dft", "energy_above_hull_meV_per_atom": 67, "magnetic_order": "none"}, "notes_on_the_results": {"notes": ["For the interpolation, each force constant, apart from the dipoles' part, which is summed by Ewald's method, is shared among its pair's periodic images, with weights that fall as the seventh power of their distance, and the shares are then adjusted to meet Born and Huang's conditions of rotational invariance and zero stress. That leaves the modes at the superlattice's own wavevectors as they were calculated.", "The zone's boundary is listed only where a wave doubles the cell. The softest mode there has 66% of its kinetic energy on In, 16% on F and 10% on Zn, and moves the atoms mostly perpendicular to c. In moves furthest.", "The dispersion's lines are in the reciprocal axes of the conventional cell, and run from Γ up to the wave that doubles the primitive cell. A point with * is interpolated, which is least sure for the lowest branches, and can make a real mode imaginary, or an imaginary one real. At ζ = 0 the longitudinal modes have their shift for that direction."]}, "run_times": {"this_property": ["r²SCAN single point, 47 runs: from 12 s (9 atoms, 96 k-points) to 33 s (18 atoms, 48 k-points) on 4 vCPUs (AMD EPYC), summing to 19 min.", "r²SCAN DFPT permittivity and Born charges with their ground state (9 atoms, 81 k-points, further k-points of its own for the field's response): 17 s on 4 vCPUs (AMD EPYC).", "phonopy, phonon spectrum and thermal properties from given force constants (9 atoms): 3 s on 4 vCPUs (AMD EPYC).", "phonopy, phonon spectrum and thermal properties from given force constants (9 atoms): 13 s on 1 vCPU (Intel Xeon).", "phonopy, phonon density of states from given force constants (9 atoms): 5 s on 1 vCPU (Intel Xeon).", "phonopy, phonon dispersion from given force constants (9 atoms): 1 s on 1 vCPU (Intel Xeon).", "Together these used 79 vCPU-minutes."]}}